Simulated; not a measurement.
{"formula": "MgCd2MnTe4", "space_group": "Pmm2", "property": "Bader charges", "method": {"name": "r²SCAN+rVV10, with Bader's analysis of the density", "program": "our DFT code", "known_error": "In our tests on over 100 crystals, our DFT code's and VASP's mean charges of an element differed by 0.01 e in the median, and by about 0.3 e at most, in perchlorates, where our DFT code's match a calculation with all the electrons."}, "notes": ["Sites are numbered by element in the order of the structure's list, and are given only where an element's atoms differ by 0.05 e or more.", "A Bader charge is not an oxidation state: in a salt it's usually smaller, and in an alloy it also counts how the atoms share the space.", "Our own script averages the atoms' charges, and gives any maximum of the density on a bond between two like atoms of a non-metal or metalloid to those atoms.", "The values leave out spin–orbit coupling.", "The remaining notes are on the crystal's structure and ground state.", "Without a U, the gap in r²SCAN+rVV10 of a compound with moments on an open d shell can be several times too narrow.", "With spin–orbit coupling a gap in r²SCAN+rVV10 is usually too narrow, so it needn't be nearer the real one than the gap without.", "r²SCAN+rVV10 can choose the wrong magnetic order, or give one to a crystal that really has none."], "values": {"mean_charges_e": {"Mg": 1.6, "Cd": 0.61, "Mn": 0.98, "Te": -0.95}, "charges_of_unlike_sites_e": {"Te1": -1.11, "Te2": -0.8, "Te3": -0.95}, "mean_basin_volumes_Å3": {"Mg": 7.6, "Cd": 24.3, "Mn": 17.4, "Te": 48.3}}, "structure": {"cell": {"a": 4.556, "b": 9.121, "c": 6.42}, "sites": [["Mg", "1a", 0, 0, 0], ["Cd", "2h", 0.5, 0.253, 0.4998], ["Mn", "1b", 0, 0.5, 0.9986], ["Te", "1c", 0.5, 0, 0.7526], ["Te", "1d", 0.5, 0.5, 0.7651], ["Te", "2g", 0, 0.2546, 0.2403]], "relaxed_in": "r²SCAN+rVV10", "starting_structure": "a calculated one, made by putting other elements into a structure from the Materials Project or the Crystallography Open Database and relaxing it with the learned potential PET-OMat"}, "ground_state": {"method": "r²SCAN+rVV10", "program": "our DFT code", "energy_above_hull_meV_per_atom": 11, "magnetic_order": "antiferromagnetic"}, "run_times": {"this_property": ["Our DFT code, r²SCAN+rVV10 single point with Bader charges (16 atoms, 64 k-points, spin-polarised): 93 s on 16 vCPUs (Intel Xeon)."]}}